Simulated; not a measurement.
{"material": "amorphous Sb₄₈Te₅₂", "family": "selector and phase-change alloys", "design": {"base": "Te", "second": "Sb", "second_percent": 48, "third": null, "third_percent": 0, "fourth": null, "fourth_percent": 0}, "nominal_atomic_percent": {"Sb": 48.0, "Te": 52.0}, "method": "One cell of this glass, which learned potentials quenched from the melt and DFT then relaxed. One cell's values scatter about the glass's. The melts were cooled under a load, which was chosen to bring six trial glasses near their measured densities. So fast a quench leaves more disorder than a real glass has, and the composition may really crystallise or unmix. The cells were relaxed in r²SCAN+rVV10 at one k-point, without spin, first by VASP and then more tightly by our DFT code, which moved this cell's atoms by up to 0.05 Å. The density, the neighbours, the spectrum and HSE06's levels are our DFT code's, of the cells as it left them. The moduli, the formation energy and any dielectric constant are VASP's, of the cells as VASP had left them. A cell counts as relaxed if no force is over 0.15 eV/Å. A learned potential proposes how the ions follow a strain or a field, and directions in which it slides are pinned. That can leave one cell's modulus a fifth too high. The moduli are Voigt's averages, an upper bound. Neighbours are counted within 0.4 Å of the sum of their covalent radii but not across four-membered rings, and their means are over the atoms. The mean bond length averages each kind of bond's median. The formation energy is from the elements' crystals and molecules, whose runs had their own cutoff and k-meshes, with no correction. The electrons' responses are plain r²SCAN's. The spectrum is our DFT code's, of independent electrons on a 2×2×2 mesh, with the empty bands raised by HSE06's shift. Tauc's line is fitted where α is 100,000 to 400,000 per cm. The index is at 1550 nm, from that spectrum alone. The index leaves out the defects' absorption, below the Tauc gap or under 0.25 eV in r²SCAN. A nearly gapless cell's index can be a fifth from the others'. In plain r²SCAN this cell's gap is 0.48 eV at Γ, but 0.25 eV on the spectrum's mesh, so a gap at Γ overstates its band gap.", "check_against_measurements": {"summary": "Against measurements on chalcogenide films and glasses, this method's mean error, and its root-mean-square error in a change, were: density 3% low and 4% (32 cases, and 1 with no value); Young's modulus 14% low and 20% (32 cases); index 7% high and 11% (18 cases); dielectric constant κ 4% high and 24% (8 cases, and 2 with no value); Tauc gap 22% low and 29% (27 cases). Over amorphous materials of all sorts, they were 1% high and 2% for 50 bond lengths, and 1% high and 13% for 53 coordination numbers. Between like materials the Tauc gap did no better than predicting no change. There were too few cases to judge dielectric constant κ. No formation energy or thermal conductivity was compared. The check didn't have our DFT code's relaxation, spectra and levels, so the errors with those are untested.", "properties": {"density": {"bar": "met", "least_change_taken_as_resolved": "10%"}, "Young's modulus": {"bar": "missed, with an error in a change of 20%, against a bar of 13% and 44% for predicting no change", "least_change_taken_as_resolved": "22%"}, "refractive index": {"bar": "missed, with an error in a change of 11%, against a bar of 3.5% and 22% for predicting no change", "least_change_taken_as_resolved": "13%"}, "mean bond length": {"bar": "missed, with an error in a change of 2.7% among films, against a bar of 2% and 22% for predicting no change", "least_change_taken_as_resolved": "4%"}, "mean coordination number": {"bar": "missed, with an error in a change of 13% (15% among films), against a bar of 10% and 69% for predicting no change", "least_change_taken_as_resolved": "17%"}}, "failed": {"Tauc gap, between like materials": "an error in a change of 29%, against a bar of 9% and 24% for predicting no change"}}, "atoms_in_the_cell": {"Sb": 48, "Te": 52}, "density_g_per_cm3": 5.786, "youngs_modulus_gpa": null, "mean_coordination": 2.62, "mean_bond_length_angstrom": 2.876, "formation_energy_ev_per_atom": 0.023, "refractive_index": 4.914, "tauc_gap_ev": 0.523, "bulk_modulus_gpa": null, "shear_modulus_gpa": null, "hse06_gap_between_levels_at_gamma_ev": 0.704, "failures": ["It gave no response to a field. As VASP had left it, its gap in r²SCAN is under 0.25 eV on the spectrum's finer mesh, which is too narrow for a finite field, and its response is left out."], "structure_from_the_learned_potential": {"cubic_cell_side_angstrom": 15.022, "positions_angstrom": {"Sb": [[10.315, 8.354, 3.655], [4.215, 3.189, 8.878], [12.051, 5.086, 5.901], [1.82, 13.693, 5.496], [11.299, 0.889, 9.483], [7.036, 3.983, 2.612], [0.403, 0.055, 11.556], [8.406, 1.804, 14.977], [6.69, 10.348, 6.913], [14.129, 12.491, 8.446], [12.721, 10.878, 1.108], [0.672, 12.303, 12.528], [3.664, 5.058, 12.301], [6.867, 1.142, 3.246], [8.674, 4.656, 4.941], [5.139, 0.427, 12.091], [9.53, 10.73, 7.099], [7.867, 13.366, 9.815], [1.139, 2.539, 0.029], [3.448, 7.468, 5.727], [6.641, 10.469, 3.938], [12.779, 11.631, 4.96], [14.092, 6.466, 0.864], [11.928, 7.175, 14.074], [10.289, 7.801, 6.534], [4.776, 7.741, 9.366], [6.35, 1.22, 6.072], [5.928, 4.837, 10.466], [9.419, 0.403, 12.65], [5.74, 13.247, 4.507], [0.865, 5.854, 13.744], [14.301, 1.107, 6.473], [13.024, 2.898, 8.36], [3.926, 12.114, 10.088], [3.62, 8.475, 1.612], [6.658, 7.669, 0.586], [10.343, 5.542, 10.978], [12.628, 9.187, 10.121], [0.096, 3.825, 3.502], [10.079, 11.25, 13.049], [13.432, 5.254, 12.328], [8.121, 5.548, 12.845], [10.057, 13.596, 1.655], [4.97, 4.162, 14.734], [3.971, 1.355, 3.039], [1.526, 8.555, 13.009], [14.705, 6.203, 6.532], [8.737, 2.056, 8.503]], "Te": [[13.071, 9.535, 13.037], [2.864, 5.69, 8.683], [2.994, 2.168, 11.439], [7.398, 7.486, 3.396], [0.967, 7.294, 4.279], [9.743, 4.464, 14.834], [9.88, 8.259, 10.262], [11.317, 2.31, 11.958], [4.313, 7.882, 12.916], [2.603, 9.066, 7.92], [9.583, 11.332, 4.293], [4.044, 12.28, 6.551], [8.909, 4.855, 8.657], [7.169, 2.465, 11.656], [9.57, 2.005, 5.736], [10.365, 11.869, 10.089], [1.201, 14.39, 8.335], [13.995, 6.722, 9.975], [2.856, 5.076, 1.374], [8.439, 8.285, 13.495], [6.027, 4.067, 6.446], [3.446, 1.211, 5.919], [13.149, 13.298, 2.643], [6.524, 10.855, 10.293], [14.913, 3.052, 10.358], [9.922, 10.49, 0.986], [12.172, 14.171, 6.658], [8.22, 13.463, 7.034], [1.202, 3.753, 6.158], [13.041, 13.664, 11.007], [6.531, 7.531, 7.092], [1.313, 9.714, 0.59], [12.79, 8.977, 6.947], [4.189, 1.465, 14.966], [0.778, 1.25, 2.573], [10.497, 1.429, 1.761], [4.494, 4.542, 3.849], [3.604, 13.488, 2.649], [5.054, 14.655, 9.312], [3.654, 9.851, 4.116], [14.75, 0.183, 14.286], [0.728, 10.689, 10.225], [12.747, 2.609, 4.473], [13.451, 3.73, 0.572], [5.613, 10.287, 0.678], [7.368, 12.385, 13.217], [0.426, 11.128, 5.918], [11.079, 5.504, 3.209], [3.562, 12.493, 12.861], [11.333, 13.661, 14.071], [13.206, 9.165, 3.298], [7.32, 13.877, 0.63]]}}, "structure_relaxed_by_dft": {"cubic_cell_side_angstrom": 15.3, "positions_angstrom": {"Sb": [[10.724, 8.647, 3.65], [4.428, 3.378, 9.148], [12.153, 5.467, 5.949], [1.73, 14.161, 5.788], [11.438, 1.039, 9.763], [7.138, 3.574, 2.726], [0.785, 14.86, 12.229], [8.411, 2.019, 15.261], [6.534, 10.366, 6.84], [14.555, 12.848, 8.863], [12.91, 11.486, 1.148], [1.135, 12.132, 12.907], [3.599, 5.128, 12.517], [6.931, 0.764, 3.717], [8.765, 4.457, 5.076], [5.177, 0.607, 12.322], [9.345, 10.916, 7.229], [8.275, 13.669, 10.056], [1.037, 2.361, 0.046], [3.26, 7.494, 5.53], [6.772, 10.313, 3.889], [12.976, 12.12, 5.172], [14.032, 6.213, 0.793], [12.189, 7.045, 13.996], [10.797, 8.038, 6.511], [4.366, 7.955, 9.312], [6.26, 1.237, 6.453], [5.986, 5.051, 10.851], [9.524, 0.577, 12.963], [5.455, 13.328, 4.034], [0.756, 5.81, 14.009], [14.366, 1.287, 6.646], [13.092, 3.069, 8.567], [4.346, 12.304, 10.325], [4.151, 8.205, 0.982], [7.316, 7.458, 0.875], [10.689, 5.751, 11.048], [12.915, 9.436, 10.398], [14.912, 3.93, 3.572], [10.291, 11.767, 13.248], [13.982, 5.139, 12.058], [8.55, 5.912, 13.055], [9.998, 14.037, 1.703], [4.932, 4.255, 14.941], [3.95, 1.398, 3.208], [1.343, 8.523, 13.263], [14.833, 6.567, 6.491], [8.924, 2.206, 8.796]], "Te": [[13.468, 9.47, 13.491], [2.768, 5.635, 8.845], [2.997, 2.21, 11.465], [7.659, 7.579, 3.705], [0.767, 7.55, 4.159], [9.812, 4.591, 15.148], [10.225, 8.477, 10.468], [11.432, 2.445, 12.236], [4.227, 7.917, 13.233], [2.453, 9.216, 7.643], [9.689, 11.407, 4.479], [4.148, 12.865, 6.469], [9.041, 5.006, 8.841], [7.098, 2.739, 12.047], [9.701, 1.93, 6.044], [10.82, 12.316, 10.429], [1.273, 14.791, 8.602], [14.355, 7.013, 9.997], [2.798, 5.152, 1.294], [9.53, 8.284, 14.391], [6.182, 4.081, 6.472], [3.414, 1.488, 6.076], [13.113, 13.812, 2.84], [6.975, 11.151, 10.508], [15.16, 3.064, 10.474], [10.112, 10.966, 1.018], [12.467, 14.43, 7.0], [8.452, 13.644, 7.243], [0.905, 4.042, 6.096], [13.557, 14.09, 11.302], [6.375, 7.602, 7.333], [1.641, 9.453, 0.61], [13.069, 9.5, 7.239], [4.227, 1.583, 0.01], [0.902, 1.56, 2.774], [10.383, 1.62, 1.884], [4.561, 4.493, 3.646], [3.208, 13.904, 2.577], [5.351, 14.861, 9.638], [3.896, 9.593, 3.716], [0.044, 15.039, 14.937], [0.939, 10.865, 10.43], [12.765, 2.381, 4.55], [13.573, 3.465, 0.335], [6.365, 10.041, 0.438], [7.554, 12.716, 13.361], [0.41, 11.61, 5.912], [11.405, 5.632, 3.237], [3.965, 12.545, 13.108], [11.368, 14.229, 14.408], [13.451, 9.609, 3.186], [7.349, 14.245, 0.517]]}}, "structure_as_vasp_had_left_it": {"cubic_cell_side_angstrom": 15.306, "positions_angstrom": {"Sb": [[10.729, 8.662, 3.656], [4.443, 3.381, 9.134], [12.157, 5.462, 5.959], [1.748, 14.181, 5.789], [11.443, 1.027, 9.772], [7.154, 3.586, 2.712], [0.776, 14.876, 12.239], [8.404, 2.017, 15.267], [6.543, 10.387, 6.847], [14.567, 12.852, 8.853], [12.926, 11.503, 1.14], [1.137, 12.142, 12.922], [3.583, 5.121, 12.509], [6.938, 0.765, 3.689], [8.788, 4.477, 5.068], [5.176, 0.606, 12.333], [9.365, 10.919, 7.238], [8.278, 13.666, 10.066], [1.034, 2.353, 0.049], [3.273, 7.49, 5.544], [6.768, 10.33, 3.883], [12.981, 12.119, 5.168], [14.035, 6.217, 0.802], [12.189, 7.045, 14.001], [10.801, 8.046, 6.525], [4.365, 7.971, 9.327], [6.308, 1.239, 6.445], [5.986, 5.069, 10.849], [9.51, 0.575, 12.954], [5.468, 13.326, 4.061], [0.744, 5.8, 14.009], [14.383, 1.279, 6.656], [13.093, 3.069, 8.569], [4.326, 12.34, 10.313], [4.152, 8.186, 0.971], [7.32, 7.444, 0.878], [10.691, 5.756, 11.048], [12.916, 9.453, 10.4], [14.91, 3.928, 3.573], [10.299, 11.762, 13.253], [13.97, 5.138, 12.053], [8.542, 5.922, 13.059], [10.001, 14.039, 1.699], [4.932, 4.242, 14.934], [3.958, 1.397, 3.216], [1.326, 8.528, 13.27], [14.848, 6.562, 6.501], [8.921, 2.205, 8.81]], "Te": [[13.473, 9.482, 13.504], [2.772, 5.641, 8.844], [2.992, 2.205, 11.452], [7.677, 7.586, 3.715], [0.776, 7.536, 4.156], [9.82, 4.592, 15.147], [10.221, 8.489, 10.47], [11.431, 2.448, 12.245], [4.221, 7.916, 13.235], [2.442, 9.223, 7.65], [9.699, 11.416, 4.481], [4.151, 12.853, 6.494], [9.028, 5.012, 8.844], [7.095, 2.755, 12.064], [9.698, 1.931, 6.05], [10.833, 12.303, 10.428], [1.283, 14.805, 8.617], [14.358, 7.02, 9.995], [2.794, 5.152, 1.282], [9.535, 8.292, 14.401], [6.186, 4.09, 6.465], [3.439, 1.483, 6.088], [13.11, 13.833, 2.842], [6.947, 11.148, 10.5], [15.166, 3.06, 10.478], [10.121, 10.968, 1.018], [12.475, 14.424, 7.018], [8.462, 13.657, 7.245], [0.908, 4.027, 6.104], [13.553, 14.097, 11.303], [6.368, 7.615, 7.334], [1.633, 9.441, 0.622], [13.084, 9.51, 7.24], [4.211, 1.567, 0.005], [0.899, 1.553, 2.782], [10.391, 1.623, 1.881], [4.566, 4.492, 3.64], [3.21, 13.895, 2.604], [5.383, 14.889, 9.635], [3.901, 9.588, 3.716], [0.037, 15.03, 14.957], [0.953, 10.864, 10.442], [12.762, 2.375, 4.564], [13.571, 3.462, 0.353], [6.373, 10.034, 0.436], [7.552, 12.709, 13.358], [0.415, 11.624, 5.92], [11.398, 5.63, 3.239], [3.968, 12.602, 13.109], [11.372, 14.24, 14.401], [13.473, 9.621, 3.183], [7.343, 14.252, 0.512]]}}, "notes_on_the_results": {"why_null": "Values of youngs_modulus_gpa, bulk_modulus_gpa and shear_modulus_gpa that aren't known to be sound are left out."}, "run_times": ["melt and quench on a learned NEP in LAMMPS, and an anneal on PET-MAD-S 1.6, 6 runs (100 atoms): 1,393 to 1,902 s each on 4 vCPUs (AMD EPYC).", "r²SCAN+rVV10 relaxation in our DFT code, 5 runs (100 atoms): 92 to 424 s each on 8 vCPUs (AMD EPYC).", "r²SCAN optical spectrum and HSE06 levels in our DFT code, 5 runs (100 atoms): 138 to 395 s each on 16 vCPUs (AMD EPYC, Intel Xeon)."]}